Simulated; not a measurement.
{"formula": "Fe3CrSn2(PO4)6", "space_group": "R3", "property": "band gap", "method": {"name": "HSE06, without phonons or spin–orbit coupling, but for the values that name the coupling", "program": "dft", "known_error": "In our tests on 44 magnetic insulators of 3d metals, HSE06 missed the measured gap, mostly an edge of absorption, by 0.7 eV on average, and was usually too wide."}, "notes": ["The least direct gap is taken within one spin.", "HSE06's band edges were sought on its k-mesh, at points where the ground state's bands lie at or near their edges, and where its own levels pointed to a narrower gap. So a place that symmetry doesn't fix is usually taken from those bands, and is only rough.", "That is with the moments along c, and is only an estimate, since a magnet's band edges may be other states in the two methods.", "Coordinates of k are in the reciprocal axes of the conventional cell.", "The remaining notes are on the crystal's structure and ground state.", "r²SCAN+U can choose the wrong magnetic order, or give one to a crystal that really has none."], "structure": {"cell": {"a": 8.603, "c": 21.313}, "sites": [["Fe", "3a", 0, 0, 0], ["Fe", "3a", 0, 0, 0.2033], ["Fe", "3a", 0, 0, 0.5064], ["Cr", "3a", 0, 0, 0.712], ["Sn", "3a", 0, 0, 0.3549], ["Sn", "3a", 0, 0, 0.8558], ["P", "9b", 0.0382, 0.6613, 0.7669], ["P", "9b", 0.0469, 0.3737, 0.2761], ["O", "9b", -0.0103, 0.1922, 0.5482], ["O", "9b", 0.0025, 0.8067, 0.0422], ["O", "9b", 0.0002, 0.8166, 0.7699], ["O", "9b", 0.0382, 0.1847, 0.2819], ["O", "9b", 0.1325, 0.6615, 0.8278], ["O", "9b", 0.1422, 0.4742, 0.3341], ["O", "9b", 0.1485, 0.4799, 0.6056], ["O", "9b", 0.1857, 0.7025, 0.095]], "relaxed_in": "r²SCAN+U (U = 2.5 eV on Fe and 1 eV on Cr)", "starting_structure": "a calculated one from the Materials Project"}, "values": {"band_gap_eV": 1.66, "gap_type": "indirect", "valence_top_at": "zone-boundary point k = (0, 0, 1.5)", "conduction_bottom_at": "near k = (0.4, 0.24, 0.29)", "least_direct_gap_eV": 1.71, "least_direct_gap_at": "zone-boundary point k = (0, 0, 1.5)", "band_gap_with_spin_orbit_eV": 1.64, "sizes_of_the_largest_moments_within_atomic_spheres_μB": {"Fe": 4.03, "Cr": 2.38, "O": 0.1}}, "ground_state": {"method": "r²SCAN+U", "program": "dft", "energy_above_hull_meV_per_atom": 88, "band_gap_eV": 0.87, "band_gap_with_spin_orbit_eV": 0.86, "magnetic_order": "ferrimagnetic"}, "notes_on_the_results": {"notes": ["Both edges belong to the minority spin.", "The gap with spin–orbit coupling is HSE06's, less the 0.02 eV that the coupling takes from the gap in r²SCAN+U on this structure."]}, "run_times": {"this_property": ["HSE06 single point with band energies (36 atoms, 16 k-points, bands at 4 k-points, spin-polarised): 2.9 min on 16 vCPUs (Intel Xeon)."]}}